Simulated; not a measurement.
{"formula": "La6CuAu5", "space_group": "Immm", "property": "Bader charges", "method": {"name": "r²SCAN, with Bader's analysis of the density", "program": "our DFT code", "known_error": "In our tests on over 100 crystals, our DFT code's and VASP's mean charges of an element differed by 0.01 e in the median, and by about 0.3 e at most, in perchlorates, where our DFT code's match a calculation with all the electrons."}, "notes": ["Sites are numbered by element in the order of the structure's list, and are given only where an element's atoms differ by 0.05 e or more.", "A Bader charge is not an oxidation state: in a salt it's usually smaller, and in an alloy it also counts how the atoms share the space.", "Our own script averages the atoms' charges, and gives any maximum of the density on a bond between two like atoms of a non-metal or metalloid to those atoms.", "Electrons between the atoms, as in an electride, count as an atom's unless the density has a maximum there.", "The values leave out spin–orbit coupling."], "structure": {"cell": {"a": 5.305, "b": 7.521, "c": 15.943}, "sites": [["La", "4g", 0, 0.2472, 0], ["La", "8l", 0, 0.2515, 0.3346], ["Cu", "2b", 0, 0.5, 0.5], ["Au", "2c", 0.5, 0.5, 0], ["Au", "4i", 0, 0, 0.1623], ["Au", "4j", 0.5, 0, 0.3321]], "relaxed_in": "r²SCAN", "starting_structure": "a calculated one from the Alexandria database"}, "values": {"mean_charges_e": {"La": 1.45, "Cu": -1.08, "Au": -1.53}, "charges_of_unlike_sites_e": {"Au1": -1.56, "Au2": -1.56, "Au3": -1.49}, "mean_basin_volumes_Å3": {"La": 23.0, "Cu": 24.8, "Au": 31.1}}, "ground_state": {"method": "r²SCAN", "program": "our DFT code", "energy_above_hull_meV_per_atom": 64, "magnetic_order": "none"}, "run_times": {"this_property": ["Our DFT code, r²SCAN single point with Bader charges (12 atoms, 320 k-points): 12 s on 16 vCPUs (AMD EPYC)."]}}